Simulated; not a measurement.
{"formula": "CdAlSbS", "space_group": "R3m", "property": "dielectric response", "method": {"name": "r²SCAN perturbation theory for the field, and r²SCAN+rVV10 finite displacements for the vibrations, at 0 K", "program": "dft", "known_error": "In our tests against measurements, in r²SCAN, electronic permittivities of main-group and closed-shell compounds were typically 4% too high (65 crystals), and static ones under 20 were 4% off (85, mostly measured at room temperature)."}, "notes": ["In our tests on crystals that have gaps under 1.5 eV and no Pb or Bi, the electronic permittivity was up to 40% off.", "The indices and the reflectance, at normal incidence, hold well below the gap and above the vibrations, and the polarisability is by Clausius and Mossotti's relation. A single permittivity is a mean over directions, and the single index and the reflectance follow from the mean electronic permittivity. The principal indices are listed lowest first, and the birefringence is their spread.", "Tensors have x along a and y in the plane of a and b, and a Born tensor is that of the atom at its site's listed position, with a row for each direction of the field.", "The listed frequencies are harmonic, at Γ and transverse, with each degenerate set given once. Stability away from Γ wasn't calculated.", "The static permittivity is for a cell that keeps its shape, so it leaves out any part from a piezoelectric strain.", "The values leave out spin–orbit coupling.", "The remaining notes are on the crystal's structure and ground state.", "Without spin–orbit coupling, a narrow gap in r²SCAN+rVV10 of a compound of Sb, Te, Hg or Tl can be too wide as well as too narrow.", "With spin–orbit coupling a gap in r²SCAN+rVV10 is usually too narrow, so it needn't be nearer the real one than the gap without."], "caution": "Some of these results are doubtful; see the notes after them.", "values": {"static_permittivity": 10.6, "electronic_permittivity": 7.62, "ionic_permittivity": 3.0, "refractive_index": 2.76, "principal_refractive_indices": [2.732, 2.773, 2.773], "birefringence": 0.041, "reflectance_below_the_gap": 0.219, "electronic_polarisability_Å3_per_formula_unit": 17.7, "static_permittivity_tensor": [[10.7, 0, 0], [0, 10.7, 0], [0, 0, 10.4]], "electronic_permittivity_tensor": [[7.69, 0, 0], [0, 7.69, 0], [0, 0, 7.47]], "born_charges_e": [{"site": "Cd", "mean": 2.19, "tensor": [[2.1, 0, 0], [0, 2.1, 0], [0, 0, 2.36]]}, {"site": "Al", "mean": 2.1, "tensor": [[2.06, 0, 0], [0, 2.06, 0], [0, 0, 2.2]]}, {"site": "Sb", "mean": -1.71, "tensor": [[-1.91, 0, 0], [0, -1.91, 0], [0, 0, -1.31]]}, {"site": "S", "mean": -2.58, "tensor": [[-2.24, 0, 0], [0, -2.24, 0], [0, 0, -3.24]]}], "infrared_active_frequencies_cm-1": [48, 162, 209, 215, 333, 413], "permittivity_that_each_adds": [0.26, 0.52, 1.17, 0.05, 0.58, 0.42], "other_optical_frequencies_cm-1": [], "highest_polar_longitudinal_frequency_cm-1": 447}, "structure": {"cell": {"a": 4.267, "c": 20.548}, "sites": [["Cd", "3a", 0, 0, 0], ["Al", "3a", 0, 0, 0.4883], ["Sb", "3a", 0, 0, 0.8657], ["S", "3a", 0, 0, 0.3769]], "relaxed_in": "r²SCAN+rVV10", "starting_structure": "a calculated one, made by putting other elements into a structure from the Materials Project or the Crystallography Open Database and relaxing it with the learned potential PET-OMat"}, "ground_state": {"method": "r²SCAN+rVV10", "program": "dft", "energy_above_hull_meV_per_atom": 36, "magnetic_order": "none"}, "notes_on_the_results": {"notes": ["The least direct gap is only 0.64 eV in r²SCAN, whose gaps are usually too narrow, so the electronic permittivity and the figures that follow from it may be too large. In our tests r²SCAN's ε∞ was 7% above measurement in GaAs, but 29% in Cu₂O, whose band edge has d states.", "Of the 3.00 that the ions add to the mean permittivity, 1.17 comes from the vibration at 209 cm⁻¹ (kinetic energy 83% S and 15% Cd), 0.58 from that at 333 cm⁻¹ (83% Al and 17% Sb) and 0.52 from that at 162 cm⁻¹ (62% Cd and 28% Sb). The lowest vibration that adds 0.1 or more is at 48 cm⁻¹ (46% Cd and 41% Sb), and adds 0.26. The polar vibrations' mean frequency, weighted by what each adds and taken over inverse squares, is 134 cm⁻¹.", "The lowest optical vibration's kinetic energy is 46% Cd and 41% Sb, and the highest one's 64% Al and 36% S."]}, "run_times": {"this_property": ["r²SCAN+rVV10 finite-difference Γ-point phonons with their ground state (4 atoms, 392 k-points): 38 s on 4 vCPUs (AMD EPYC 9R45).", "r²SCAN DFPT permittivity and Born charges with their ground state (4 atoms, 392 k-points, further k-points of its own for the field's response): 1.9 min on 4 vCPUs (Intel Xeon 6975P-C).", "Together these used 10 vCPU-minutes."]}}